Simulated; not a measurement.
{"formula": "Mn3GaC2", "space_group": "P6_3/mmc", "property": "magnetocrystalline anisotropy and orbital moments", "method": {"name": "r²SCAN with spin–orbit coupling, in the projected form, by second variation, summed by tetrahedra", "program": "dft", "known_error": "On 20 ferromagnetic metals in our tests, given their measured structures and orders, it had the measured easy direction for 16 and the anisotropy constant within a factor of two for 10, but another order can reverse its sign. r²SCAN has no unique form for spins that can tilt. On 60 random magnets with small cells, in the DFT code but with smearing, older PAW data and coarser k-meshes, the spin–orbit part in its multicollinear form, which we trust less, differed from the projected form's by a median of 21%, and had the other sign for 6. In the projected form, second variation came within 10% of self-consistent runs for 56 of the 58 of those that had both."}, "notes": ["The anisotropy is for 0 K, and includes the dipolar energy. We haven't tested the orbital moments against measurements.", "The remaining notes are on the crystal's structure and ground state.", "r²SCAN can give a metal moments that are too large, or that the real one lacks, and can choose the wrong order."], "structure": {"cell": {"a": 2.925, "c": 16.991}, "sites": [["Mn", "2a", 0, 0, 0], ["Mn", "4f", "1/3", "2/3", 0.1279], ["Ga", "2b", 0, 0, 0.25], ["C", "4f", "1/3", "2/3", 0.5726]], "relaxed_in": "r²SCAN", "starting_structure": "a calculated one from the Open Quantum Materials Database"}, "values": {"anisotropy_constant_MJ_per_m3": -0.63, "anisotropy_energy_meV_per_magnetic_atom": -0.083, "easy_plane_at_right_angles_to": "c", "direction_is_clear_of_the_k_point_error": true, "orbital_moments_μB": {"spins along c": {"Mn1": 0.004, "Mn2": 0.006}, "spins along a": {"Mn1": 0.003, "Mn2": 0.012}}}, "ground_state": {"method": "r²SCAN", "program": "dft", "energy_above_hull_meV_per_atom": 47, "magnetic_order": "antiferromagnetic"}, "notes_on_the_results": {"notes": ["In the calculated order, spins are opposed in all of the Mn1–Mn2 pairs at 2.75 Å and in none of the Mn1–Mn1 pairs at 2.92 Å. An element's sites are numbered as they come in the structure. The real crystal's pattern can be another.", "Spin–orbit coupling is added to the collinear state by second variation. In r²SCAN the spin moments within atomic spheres are Mn1 ±2.47, Mn2 ±2.04, C ±0.05 μB.", "The spins lie in the plane at right angles to c. Along c they cost 0.083 meV per magnetic atom more, so K = −0.63 MJ/m³.", "In meV per magnetic atom, the energy along a less that along c is made of +0.008 from spin–orbit coupling in second variation with smearing, +0.000 from removing the smearing and −0.091 from the dipolar fields between the atoms (without a sample's shape). Half the change in each element's spin–orbit energy is Mn −0.003, Ga +0.010, C +0.001. That splits what two elements cause together equally between them, and would add up to the first part if second order were exact.", "Orbital moments are means over a site's atoms, projected on orthogonalised (Löwdin) atomic orbitals, in second variation, and positive where parallel to the atom's spin.", "The dipolar part is summed over the spin density of the run without spin–orbit coupling. It leaves out each atom's field on itself, taking an atom to be all the points that lie nearest to it. With touching spheres as the atoms, it would be −0.088 meV per magnetic atom, in place of −0.091.", "In its projected form, r²SCAN sees the spin density only along the direction that is being tested, so a tilt of the spins away from that direction has no exchange field.", "The finest k-mesh has 4,056 points. The directions' energies are summed on it by tetrahedra, which have no smearing but converge more slowly with the k-mesh. The density, the spin and orbital moments and the elements' shares have a Gaussian smearing of 0.1 eV. The PAW data and the cutoff, of 528 eV, are the defaults of the DFT code.", "The remaining notes are on the crystal's structure and ground state.", "Against the structure on which the magnetic orders were first compared, the lowest one's relaxation shifts atoms by up to 0.04 Å."]}, "run_times": {"this_property": ["r²SCAN single point (12 atoms, 507 k-points, spin-polarised): 41 s on 4 vCPUs (Intel Xeon).", "NumPy and SciPy, dipolar sum over the spin density: 10 s on 4 vCPUs (Intel Xeon).", "r²SCAN single point with force-theorem magnetic anisotropy, continued from the converged state (12 atoms, 507 k-points, 4,056-point k-mesh for the non-self-consistent bands, spin-polarised): 7.6 min on 4 vCPUs (Intel Xeon).", "Together these used 34 vCPU-minutes."]}}